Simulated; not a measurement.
{"material": "Ta₅Si₃ on ZnO(0001)", "family": "contacts to zinc oxide and gallium oxide", "design": {"semiconductor": "ZnO", "face": "(0001)", "contact": "Ta5Si3"}, "name": "Ta₅Si₃ on ZnO(0001)", "semiconductor": "ZnO", "semiconductor_face": "(0001)", "contact": "Ta5Si3", "contact_structure": "relaxed from COD 1528331", "contact_space_group": "I4/mcm", "spin": "none, so any magnetic order is left out", "terminating_element": null, "segregated_element": null, "method": "Periodic cells of alternating semiconductor and contact, each with two interfaces and its own orientation of the contact, which takes the strain. The learned potential PET-MAD chose each cell's endings and arrangement. Our DFT code then relaxed all but the semiconductor's middle in r²SCAN (PAW, 480 eV). A barrier joins r²SCAN's Fermi level to the bulk's HSE06 band edges through the electrostatic potential in that middle, with spin–orbit coupling in the valence edge. It is the named face's, and the interface energy is the mean of that face's and the opposite one's. The interface energy is against the bulk semiconductor and the strained contact, whose strain energy is the learned potential's, at the chemical potentials given, which are in the middle of any range that is left free, and against the pure element for any added atoms. That with no reservoir has each cell at the potentials that favour it least, of those that the two crystals allow. A relaxation has settled once its forces are under 0.12 eV/Å and the next step promises under 0.03 eV, or once they are under 0.35 eV/Å and two steps have gained under 0.03 eV.", "check_against_measurements": {"summary": "This method failed its comparison with measurements on such contacts. Against published electron barriers of 28 contacts on ZnO and β-Ga₂O₃, it was 0.57 eV off (root mean square), and 0.28 eV too low on average. The difference between two contacts was 0.75 eV off, which is worse than the 0.25 eV of predicting none, as it makes barriers vary with the metal far more than measured ones do. Compounds and interface energies are unchecked. That comparison came before the search was made to favour stoichiometric faces, and a rerun of most of its cases was still worse than predicting none. The calculated gaps of ZnO and β-Ga₂O₃ are only 2.50 and 4.19 eV, against a measured 3.35 (as quoted in Allen's thesis, University of Canterbury, 2008) and 4.88 (as quoted by Mock et al., Physical Review B 96, 245205, 2017), so hole barriers are probably too low. So these values are this method's, and aren't known to be a real contact's.", "properties": {}}, "notes": ["with one cell, the barrier is that of the arrangement found, and another search could give a different one", "on this polar face the barrier is rough, as the potential's slope in the semiconductor's middle is followed in a straight line to the face", "every interface is clean and at 0 K; the search lets the outer 3 to 4 Å of each crystal mix, which for a reactive metal can take up most or all of the contact, as that may be only 11 Å thick", "the search is short and can miss the lowest arrangement, and the barriers have no image lowering or band bending", "the k-mesh is shifted to leave out the zone's centre, so states at a band's very edge aren't sampled; a negative barrier means that the Fermi level lies in the band, and its size is rough", "VASP supplied the band edges' small steps from the k-mesh to the true extrema, and the spin–orbit shift", "in choosing the cells, any more or less O than a stoichiometric face has was priced at whichever end of the semiconductor's range of chemical potentials favours it least", "the search could add or remove outer atoms, so the element that meets the contact needn't be the one that usually ends this face"], "caution": "Some of these results are doubtful; see the notes after them.", "electron_barrier_eV": -0.38, "hole_barrier_eV": 2.88, "hse06_band_gap_eV": 2.5, "interface_energy_J_per_m2": 0.35, "interface_energy_with_no_reservoir_J_per_m2": 1.77, "values_are": "means over the cells", "cells_without_a_result": 0, "barrier_standard_error_eV": 0.27, "barrier_standard_error_is": "from the 0.27 eV by which such a contact's cells usually scatter", "chemical_potentials_against_the_elements_eV": {"Zn": -1.64, "O": -1.64, "Ta": -0.53, "Si": -0.89}, "cells": [{"contact_face": "(103)", "contact_strains_percent": [-0.8, -2.0], "area_angstrom2": 72.7, "formula": "O71Si20Ta36Zn64", "electron_barrier_eV": -0.38, "hole_barrier_eV": 2.88, "interface_energy_J_per_m2": 0.35, "rough_electron_barrier_at_the_opposite_face_eV": -0.13, "depth_of_the_deepest_atom_whose_bonding_differs_from_the_bulks_angstrom": 5.2, "k_mesh": [4, 2, 1], "largest_force_eV_per_angstrom": 0.155, "relaxation_settled": false, "thickest_mixed_layer_angstrom": 1.4, "contact_atoms": 56, "contact_atoms_over_3.6_angstrom_from_the_semiconductors": 27, "structure_from_the_learned_potential": {"lattice_angstrom": [[-6.478, 0.0, 0.0], [3.239, -11.219, 0.0], [1.362, -0.671, 34.286]], "species": ["Ta", "Si", "Ta", "Si", "Ta", "Ta", "Ta", "Si", "Ta", "Ta", "O", "Ta", "O", "Si", "Si", "Ta", "Ta", "O", "O", "O", "O", "O", "O", "Zn", "Zn", "Zn", "Zn", "Zn", "Zn", "Zn", "Zn", "O", "O", "O", "O", "O", "O", "O", "O", "Zn", "Zn", "Zn", "Zn", "Zn", "Zn", "Zn", "Zn", "O", "O", "O", "O", "O", "O", "O", "O", "Zn", "Zn", "Zn", "Zn", "Zn", "Zn", "Zn", "Zn", "O", "O", "O", "O", "O", "O", "O", "O", "Zn", "Zn", "Zn", "Zn", "Zn", "Zn", "Zn", "Zn", "O", "O", "O", "O", "O", "O", "O", "O", "Zn", "Zn", "Zn", "Zn", "Zn", "Zn", "Zn", "Zn", "O", "O", "O", "O", "O", "O", "O", "O", "Zn", "Zn", "Zn", "Zn", "Zn", "Zn", "Zn", "Zn", "O", "O", "O", "O", "O", "O", "O", "O", "Zn", "Zn", "Zn", "Zn", "Zn", "Zn", "Zn", "Zn", "Zn", "Zn", "Zn", "O", "Zn", "O", "O", "O", "O", "O", "Zn", "Zn", "Zn", "O", "O", "Zn", "Ta", "O", "O", "O", "O", "Ta", "O", "O", "O", "Si", "Ta", "Ta", "Si", "Ta", "Si", "Ta", "Ta", "Si", "Ta", "Ta", "Ta", "Si", "Ta", "Si", "Ta", "Ta", "Si", "Ta", "Si", "Ta", "Si", "Ta", "Ta", "Ta", "Si", "Ta", "Si", "Ta", "Si", "Ta", "Ta", "Ta", "Si", "Ta", "Si", "Ta", "Si", "Ta"], "cartesian_positions_angstrom": [[-1.572, -0.506, -15.009], [-0.816, -10.993, -14.518], [-0.505, -3.32, -14.563], [-4.73, -4.786, -14.362], [-3.732, -7.214, -14.325], [-3.684, -2.385, -14.063], [-0.31, -6.39, -13.78], [2.519, -9.718, -13.548], [-1.494, -8.854, -13.03], [-5.939, -0.632, -12.779], [-2.209, -6.884, -12.838], [-2.736, -4.838, -12.728], [-0.694, -4.622, -12.696], [1.023, -8.229, -12.505], [-1.661, -2.103, -12.449], [0.47, -10.983, -12.388], [-5.486, -3.453, -12.19], [-1.651, -8.488, -10.902], [1.55, -8.206, -10.806], [-6.271, -0.02, -10.766], [-3.1, -5.443, -10.811], [-1.614, -2.793, -10.793], [0.211, -11.146, -10.487], [1.414, -6.196, -10.257], [-3.29, -9.318, -10.232], [-1.452, -6.505, -10.214], [-4.79, -1.32, -10.18], [-3.509, -3.533, -10.134], [-0.079, -9.196, -9.991], [-1.345, -0.972, -9.961], [0.093, -4.044, -9.824], [-3.264, -9.349, -8.256], [1.627, -6.515, -8.265], [-4.831, -0.96, -8.221], [-1.627, -6.57, -8.22], [-3.256, -3.717, -8.19], [-0.01, -9.314, -8.092], [-1.567, -0.943, -8.067], [-0.043, -3.769, -7.96], [-3.235, -5.605, -7.58], [-3.231, 0.0, -7.536], [1.647, -8.364, -7.54], [-3.164, -11.188, -7.51], [-1.681, -8.41, -7.502], [-4.861, -2.794, -7.457], [-0.003, -5.711, -7.464], [-1.678, -2.813, -7.44], [-1.632, -8.414, -5.55], [-3.24, -5.61, -5.598], [-4.859, -2.799, -5.515], [1.626, -8.406, -5.574], [-0.002, -5.633, -5.52], [-1.634, -2.802, -5.493], [0.004, -11.211, -5.564], [0.018, 0.011, -5.554], [-3.249, -9.346, -4.894], [1.636, -6.547, -4.897], [-0.007, -3.751, -4.9], [0.003, -9.34, -4.914], [-1.641, -6.547, -4.897], [-3.249, -3.762, -4.89], [-4.843, -0.923, -4.891], [-1.613, -0.918, -4.903], [-3.239, -9.35, -2.929], [1.619, -6.545, -2.929], [0.0, -3.74, -2.929], [0.0, -9.35, -2.929], [-1.619, -6.545, -2.929], [-3.239, -3.74, -2.929], [-4.858, -0.935, -2.929], [-1.619, -0.935, -2.929], [-1.619, -8.415, -2.296], [-3.239, -5.61, -2.296], [-4.858, -2.805, -2.296], [1.619, -8.415, -2.296], [0.0, -5.61, -2.296], [-1.619, -2.805, -2.296], [0.0, -11.219, -2.296], [0.0, 0.0, -2.296], [-1.619, -8.415, -0.316], [-3.239, -5.61, -0.316], [-4.858, -2.805, -0.316], [1.619, -8.415, -0.316], [0.0, -5.61, -0.316], [-1.619, -2.805, -0.316], [0.0, -11.219, -0.316], [0.0, 0.0, -0.316], [-3.239, -9.35, 0.316], [1.619, -6.545, 0.316], [0.0, -3.74, 0.316], [0.0, -9.35, 0.316], [-1.619, -6.545, 0.316], [-3.239, -3.74, 0.316], [-4.858, -0.935, 0.316], [-1.619, -0.935, 0.316], [-3.239, -9.35, 2.296], [1.619, -6.545, 2.296], [0.0, -3.74, 2.296], [0.0, -9.35, 2.296], [-1.619, -6.545, 2.296], [-3.239, -3.74, 2.296], [-4.858, -0.935, 2.296], [-1.619, -0.935, 2.296], [-1.619, -8.415, 2.929], [-3.239, -5.61, 2.929], [-4.858, -2.805, 2.929], [1.619, -8.415, 2.929], [0.0, -5.61, 2.929], [-1.619, -2.805, 2.929], [0.0, -11.219, 2.929], [0.0, 0.0, 2.929], [-1.576, -8.357, 4.9], [-3.212, -5.631, 4.955], [-4.853, -2.821, 4.949], [1.65, -8.4, 4.907], [0.054, -5.64, 4.994], [-1.646, -2.835, 5.039], [-0.07, -11.21, 4.922], [-0.115, 0.03, 4.886], [-3.186, -9.284, 5.455], [1.684, -6.587, 5.621], [0.011, -3.773, 5.359], [0.028, -9.282, 5.469], [-1.601, -6.538, 5.628], [-3.293, -3.811, 5.633], [-4.998, -0.964, 5.522], [-1.712, -0.925, 5.478], [-0.73, -11.146, 7.382], [-1.454, -2.958, 7.803], [-3.161, -5.82, 8.371], [1.761, -6.784, 7.633], [1.726, -8.703, 8.212], [-3.062, -9.275, 7.434], [-3.126, -3.938, 7.646], [0.04, -9.387, 7.482], [-1.501, -6.574, 7.638], [-1.53, -0.966, 7.578], [0.195, -5.826, 8.184], [-1.512, -8.457, 8.305], [-3.066, -11.258, 7.52], [0.194, -3.849, 8.264], [-3.832, -1.223, 8.802], [-4.493, -3.07, 8.763], [-2.21, -0.663, 9.619], [2.055, -10.223, 9.568], [-0.84, -2.026, 9.896], [0.447, -5.728, 10.249], [-1.054, -8.18, 10.209], [-0.045, -3.746, 10.611], [-3.295, -6.6, 10.37], [-0.102, -10.709, 10.844], [-1.858, -4.522, 10.636], [-4.197, -2.947, 11.18], [-1.329, -6.424, 11.121], [1.893, -10.164, 11.668], [-3.508, -7.933, 11.8], [-4.492, -5.482, 11.786], [-0.998, -1.591, 11.895], [-1.198, -9.288, 11.989], [-3.377, -0.934, 12.483], [-5.816, -0.172, 12.783], [-2.319, -3.699, 12.743], [0.882, -2.726, 13.326], [0.892, -7.586, 13.293], [-0.167, -5.178, 13.353], [-2.344, -6.655, 13.776], [0.627, -10.14, 13.842], [3.051, -9.439, 14.24], [-1.218, -0.962, 14.559], [-1.049, -8.71, 14.61], [-4.5, -4.853, 14.88], [-3.427, -2.435, 14.947], [-4.532, -0.021, 15.156], [2.218, -7.391, 15.449], [-1.233, -3.901, 15.438], [-0.186, -6.671, 15.868], [0.857, -9.429, 16.318], [-2.589, -5.942, 16.264], [0.892, -2.119, 16.605], [3.034, -10.913, 16.767], [-2.354, -8.486, 16.848], [0.66, -4.633, 17.114], [-2.398, -1.182, 17.188], [-3.426, -3.926, 17.554], [1.995, -6.693, 17.922], [-1.022, -3.212, 17.99], [-1.323, -10.581, 18.399], [-0.17, -8.18, 18.399], [-1.264, -5.752, 18.443], [-4.3, -1.922, 18.869], [1.977, -9.702, 18.948]]}, "structure_relaxed_in_r2scan": {"lattice_angstrom": [[-6.478, 0.0, 0.0], [3.239, -11.219, 0.0], [1.338, -0.896, 34.526]], "species": ["Ta", "Si", "Ta", "Si", "Ta", "Ta", "Ta", "Si", "Ta", "Ta", "O", "Ta", "O", "Si", "Si", "Ta", "Ta", "O", "O", "O", "O", "O", "O", "Zn", "Zn", "Zn", "Zn", "Zn", "Zn", "Zn", "Zn", "O", "O", "O", "O", "O", "O", "O", "O", "Zn", "Zn", "Zn", "Zn", "Zn", "Zn", "Zn", "Zn", "O", "O", "O", "O", "O", "O", "O", "O", "Zn", "Zn", "Zn", "Zn", "Zn", "Zn", "Zn", "Zn", "O", "O", "O", "O", "O", "O", "O", "O", "Zn", "Zn", "Zn", "Zn", "Zn", "Zn", "Zn", "Zn", "O", "O", "O", "O", "O", "O", "O", "O", "Zn", "Zn", "Zn", "Zn", "Zn", "Zn", "Zn", "Zn", "O", "O", "O", "O", "O", "O", "O", "O", "Zn", "Zn", "Zn", "Zn", "Zn", "Zn", "Zn", "Zn", "O", "O", "O", "O", "O", "O", "O", "O", "Zn", "Zn", "Zn", "Zn", "Zn", "Zn", "Zn", "Zn", "Zn", "Zn", "Zn", "O", "Zn", "O", "O", "O", "O", "O", "Zn", "Zn", "Zn", "O", "O", "Zn", "Ta", "O", "O", "O", "O", "Ta", "O", "O", "O", "Si", "Ta", "Ta", "Si", "Ta", "Si", "Ta", "Ta", "Si", "Ta", "Ta", "Ta", "Si", "Ta", "Si", "Ta", "Ta", "Si", "Ta", "Si", "Ta", "Si", "Ta", "Ta", "Ta", "Si", "Ta", "Si", "Ta", "Si", "Ta", "Ta", "Ta", "Si", "Ta", "Si", "Ta", "Si", "Ta"], "cartesian_positions_angstrom": [[-1.57, -0.459, -15.044], [-0.826, -10.96, -14.483], [-0.496, -3.316, -14.528], [-4.72, -4.754, -14.366], [-3.732, -7.199, -14.285], [-3.659, -2.364, -14.025], [-0.346, -6.348, -13.765], [2.513, -9.691, -13.526], [-1.513, -8.82, -13.081], [-5.987, -0.654, -12.783], [-2.218, -6.868, -12.791], [-2.741, -4.84, -12.684], [-0.659, -4.602, -12.653], [0.995, -8.212, -12.481], [-1.652, -2.119, -12.388], [0.509, -10.969, -12.388], [-5.393, -3.41, -12.137], [-1.657, -8.501, -10.857], [1.52, -8.171, -10.779], [-6.296, 0.024, -10.724], [-3.025, -5.493, -10.734], [-1.571, -2.835, -10.741], [0.192, -11.148, -10.474], [1.489, -6.137, -10.249], [-3.316, -9.308, -10.222], [-1.563, -6.634, -10.16], [-4.827, -1.317, -10.229], [-3.501, -3.554, -10.142], [-0.077, -9.227, -9.988], [-1.35, -0.972, -9.979], [0.004, -4.069, -9.852], [-3.269, -9.338, -8.223], [1.64, -6.515, -8.23], [-4.836, -0.962, -8.214], [-1.607, -6.582, -8.179], [-3.262, -3.715, -8.165], [-0.01, -9.318, -8.072], [-1.568, -0.939, -8.069], [-0.063, -3.77, -7.958], [-3.222, -5.596, -7.575], [-3.238, -0.014, -7.553], [1.639, -8.361, -7.535], [-3.163, -11.194, -7.528], [-1.676, -8.426, -7.488], [-4.88, -2.795, -7.485], [0.017, -5.693, -7.466], [-1.685, -2.804, -7.444], [-1.631, -8.416, -5.527], [-3.233, -5.609, -5.58], [-4.865, -2.801, -5.516], [1.625, -8.406, -5.554], [0.002, -5.633, -5.508], [-1.638, -2.799, -5.483], [0.004, -11.215, -5.56], [0.018, 0.009, -5.551], [-3.25, -9.352, -4.899], [1.641, -6.544, -4.901], [-0.009, -3.746, -4.908], [0.004, -9.347, -4.919], [-1.633, -6.544, -4.9], [-3.255, -3.752, -4.898], [-4.844, -0.927, -4.902], [-1.612, -0.915, -4.911], [-3.239, -9.35, -2.929], [1.619, -6.545, -2.929], [0.0, -3.74, -2.929], [0.0, -9.35, -2.929], [-1.619, -6.545, -2.929], [-3.239, -3.74, -2.929], [-4.858, -0.935, -2.929], [-1.619, -0.935, -2.929], [-1.619, -8.415, -2.296], [-3.239, -5.61, -2.296], [-4.858, -2.805, -2.296], [1.619, -8.415, -2.296], [0.0, -5.61, -2.296], [-1.619, -2.805, -2.296], [0.0, -11.219, -2.296], [0.0, 0.0, -2.296], [-1.619, -8.415, -0.316], [-3.239, -5.61, -0.316], [-4.858, -2.805, -0.316], [1.619, -8.415, -0.316], [0.0, -5.61, -0.316], [-1.619, -2.805, -0.316], [0.0, -11.219, -0.316], [0.0, 0.0, -0.316], [-3.239, -9.35, 0.316], [1.619, -6.545, 0.316], [0.0, -3.74, 0.316], [0.0, -9.35, 0.316], [-1.619, -6.545, 0.316], [-3.239, -3.74, 0.316], [-4.858, -0.935, 0.316], [-1.619, -0.935, 0.316], [-3.239, -9.35, 2.296], [1.619, -6.545, 2.296], [0.0, -3.74, 2.296], [0.0, -9.35, 2.296], [-1.619, -6.545, 2.296], [-3.239, -3.74, 2.296], [-4.858, -0.935, 2.296], [-1.619, -0.935, 2.296], [-1.619, -8.415, 2.929], [-3.239, -5.61, 2.929], [-4.858, -2.805, 2.929], [1.619, -8.415, 2.929], [0.0, -5.61, 2.929], [-1.619, -2.805, 2.929], [0.0, -11.219, 2.929], [0.0, 0.0, 2.929], [-1.57, -8.352, 4.905], [-3.193, -5.646, 4.979], [-4.885, -2.843, 4.903], [1.655, -8.413, 4.912], [0.072, -5.618, 4.945], [-1.751, -2.79, 4.836], [-0.047, -11.196, 4.919], [-0.094, 0.042, 4.896], [-3.172, -9.276, 5.512], [1.665, -6.574, 5.601], [-0.053, -3.723, 5.607], [0.026, -9.288, 5.522], [-1.538, -6.511, 5.63], [-3.282, -3.767, 5.624], [-4.971, -1.009, 5.53], [-1.683, -0.97, 5.481], [-0.561, -11.261, 7.395], [-1.148, -3.083, 7.631], [-3.121, -5.83, 8.112], [1.804, -6.881, 7.654], [1.754, -8.845, 8.266], [-3.018, -9.343, 7.504], [-3.043, -3.953, 7.643], [0.035, -9.403, 7.533], [-1.43, -6.665, 7.706], [-1.63, -0.716, 7.613], [0.262, -5.937, 8.278], [-1.487, -8.535, 8.433], [-3.01, -11.322, 7.481], [0.504, -4.052, 8.684], [-3.878, -1.192, 8.973], [-4.207, -3.14, 8.945], [-2.165, -0.769, 9.656], [2.026, -10.281, 9.73], [-1.114, -2.388, 9.583], [0.42, -5.888, 10.476], [-1.074, -8.342, 10.396], [-0.047, -3.839, 10.556], [-3.282, -6.79, 10.709], [-0.032, -10.934, 11.058], [-1.75, -4.681, 11.0], [-4.225, -3.166, 11.364], [-1.278, -6.619, 11.37], [1.934, -10.362, 11.843], [-3.509, -8.086, 11.978], [-4.568, -5.638, 12.032], [-1.005, -1.772, 12.136], [-1.177, -9.496, 12.165], [-3.42, -1.128, 12.704], [-5.822, -0.353, 12.994], [-2.358, -3.878, 12.992], [0.878, -2.916, 13.584], [0.867, -7.794, 13.507], [-0.189, -5.375, 13.662], [-2.381, -6.867, 14.012], [0.609, -10.338, 14.021], [3.03, -9.654, 14.503], [-1.239, -1.15, 14.779], [-1.07, -8.909, 14.83], [-4.504, -5.04, 15.128], [-3.443, -2.619, 15.203], [-4.553, -0.22, 15.364], [2.197, -7.59, 15.683], [-1.265, -4.102, 15.685], [-0.207, -6.868, 16.099], [0.822, -9.629, 16.525], [-2.609, -6.147, 16.523], [0.879, -2.313, 16.85], [3.017, -11.119, 16.992], [-2.368, -8.69, 17.082], [0.642, -4.832, 17.366], [-2.416, -1.386, 17.444], [-3.448, -4.125, 17.794], [1.96, -6.896, 18.187], [-1.043, -3.418, 18.249], [-1.351, -10.803, 18.631], [-0.208, -8.41, 18.665], [-1.262, -5.964, 18.697], [-4.312, -2.133, 19.127], [1.967, -9.896, 19.166]]}}], "notes_on_the_results": {"notes": ["in cell 1 one or more of the contact's atoms have at least four O neighbours, as in their oxide, which the mixed layer's thickness can miss; the barrier is that of this reacted interface", "in cell 1 the two interfaces together hold much more O than the semiconductor's formula gives, as the search could add and remove atoms; a real contact with less O to draw on could have another barrier", "the relaxation of cell 1 stopped before it had settled, so those values aren't a fully relaxed interface's", "at electron barriers under 0.37 eV the Fermi level is inside r²SCAN's own conduction band, whose electrons may hold the barrier up", "the search could add or remove atoms at the chemical potentials given, as if from a reservoir, and the interface energy includes what that gained; had the two crystals been their only source, with pure elements left over, the same cells would give 1.77 J/m², or less if those elements reacted in turn"]}, "run_times": ["structure search with the learned potential PET-MAD, 2 runs (191 to 212 atoms): 704 to 1,166 s each on 16 vCPUs (Intel Xeon).", "r²SCAN relaxation in our DFT code (191 atoms): 1,322 s on 16 vCPUs (Intel Xeon).", "r²SCAN single point in our DFT code (191 atoms): 531 s on 16 vCPUs (AMD EPYC)."]}